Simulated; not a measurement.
{"series": "Hf0.5Zr0.5O2 with 4 X on cation sites, in a cell of 32 formula units, as a (111) film at +2% strain", "what_changes": "the element X", "about": "These values are gathered from the members' own records, and the series may have further members that aren't given here. A pair of members is compared in the methods that have both. The methods disagree on it if two put it in opposite orders, each by more than any stated margin, and it's otherwise too close to tell if one is within that margin. Signs are counted likewise. A percentage is null where the mean size is within the margin. Agreement between methods doesn't show that they're right.", "quantities": [{"quantity": "the monoclinic (P2₁/c) phase's energy over that of the polar phase in the film's named orientation, in meV per formula unit"}, {"quantity": "the tetragonal (P4₂/nmc) phase's energy over that of the polar phase in the film's named orientation, in meV per formula unit"}, {"quantity": "the best-oriented polar phase's energy over that of the polar phase in the film's named orientation, in meV per formula unit"}, {"quantity": "the polar phase's gap, in eV", "methods_and_checks": ["DFT, from structures that the learned potential PET-MAD proposed. Each semilocal functional has its own relaxations, and any other method is a single point on those of r²SCAN+rVV10. A film is a bulk cell, strained from its own composition's stress-free polar phase. The gap counts a defect's level. The nearest checks against measurements follow. The HSE06 gap, against a film of Hf0.5Zr0.5O2: 6% too high on 1 value (mark 10%). This met our marks."], "agreement": {"margin": 0.03, "all methods": {"on_each_pair's_order": {"agree": 1, "disagree": 0}}}}, {"quantity": "the barrier to uniform reversal by the tetragonal structure, in meV per formula unit"}, {"quantity": "the barrier to uniform reversal across the cation planes, in meV per formula unit"}, {"quantity": "the barrier on the lowest free path found, in meV per formula unit"}, {"quantity": "the polarisation that reverses by the tetragonal structure, in μC/cm²", "methods_and_checks": ["DFT, from structures that the learned potential PET-MAD proposed. Each semilocal functional has its own relaxations, and any other method is a single point on those of r²SCAN+rVV10. A film is a bulk cell, strained from its own composition's stress-free polar phase. The nearest checks against measurements follow, for r²SCAN+rVV10. The polarisation by the tetragonal route, against spontaneous ones inferred from Y-doped HfO2 films: 12% off on 3 values (mark 20%). This met our marks. That polarisation, against √3 times the remanent one of (111) HfO2 films with Ce, Y or Zr: 2.1 times as large on 5 values (mark 20%); the changes are 46% off; 2 of 2 go the right way. This missed our marks. A remanent value counts only the part of a film that is polar and switches."], "agreement": {"margin": 0.3, "all methods": {"on_each_pair's_order": {"agree": 0, "disagree": 1}}}}, {"quantity": "the polarisation that reverses across the cation planes, in μC/cm²", "methods_and_checks": ["DFT, from structures that the learned potential PET-MAD proposed. Each semilocal functional has its own relaxations, and any other method is a single point on those of r²SCAN+rVV10. A film is a bulk cell, strained from its own composition's stress-free polar phase. The nearest checks against measurements follow, for r²SCAN+rVV10. The polarisation by the tetragonal route, against spontaneous ones inferred from Y-doped HfO2 films: 12% off on 3 values (mark 20%). This met our marks. That polarisation, against √3 times the remanent one of (111) HfO2 films with Ce, Y or Zr: 2.1 times as large on 5 values (mark 20%); the changes are 46% off; 2 of 2 go the right way. This missed our marks. A remanent value counts only the part of a film that is polar and switches."], "agreement": {"margin": 0.3, "all methods": {"on_each_pair's_order": {"agree": 0, "disagree": 1}}}}]}